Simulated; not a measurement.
{"formula": "CaPd4Sn12", "space_group": "Im-3", "property": "electric field gradients and quadrupole couplings", "method": {"name": "r²SCAN", "program": "our DFT code", "known_error": "In our tests on 74 crystals, 83 quadrupole couplings of various elements lay typically 10% from the measured ones, and within 25% four times in five, though small ones can be far off."}, "notes": ["The gradients are for atoms at rest. Vzz is the tensor's principal value of largest size. A coupling is the size of eQVzz/h, for the isotope's tabulated quadrupole moment Q (Stone, IAEA, INDC(NDS)-0833, 2021).", "Spin–orbit coupling is left out, which can move the gradients at and beside Sn. In our tests it moved some heavy elements' by next to nothing, and Bi's in Bi₂Se₃ by over half.", "The gradient at Pd is what is left of large parts that cancel. In our repeats of gradients over 0.3 × 10²¹ V/m² that passed our other checks, our DFT code's and VASP's sizes differed by over a quarter at 3 of 36 sites of Pd and 12 of 55 of Pt.", "The remaining notes are on the crystal's structure and ground state.", "r²SCAN puts grey tin, the reference for Sn, about 0.1 eV per atom too far below white tin, the metal (against the real difference in Mehl et al., arXiv:2010.07168). So a metal's formation energy can be about 0.1 eV too high for each Sn atom, as our fit to measured intermetallics also finds, with a wide scatter. That changes its energy above the hull only where elemental Sn is a competing phase."], "caution": "Some of these results are doubtful; see the notes after them.", "structure": {"cell": {"a": 9.458}, "sites": [["Ca", "2a", 0, 0, 0], ["Pd", "8c", 0.25, 0.25, 0.25], ["Sn", "24g", 0, 0.1593, 0.3438]], "relaxed_in": "r²SCAN", "starting_structure": "a calculated one from the Alexandria database"}, "values": {"sites": {"Ca": {"Vzz_1e21_V_per_m2": 0.0}, "Pd": {"Vzz_1e21_V_per_m2": 1.35, "asymmetry": 0.0, "Vzz_axis": "along ⟨111⟩", "isotope": "105Pd", "quadrupole_coupling_size_MHz": 21.5, "highest_NQR_line_MHz": 6.44}, "Sn": {"Vzz_1e21_V_per_m2": -7.93, "asymmetry": 0.98}}}, "ground_state": {"method": "r²SCAN", "program": "our DFT code", "energy_above_hull_meV_per_atom": 55, "magnetic_order": "none"}, "notes_on_the_results": {"notes": ["Among the atoms of Pd, Vzz lies along 4 different directions.", "By Löwdin's projections, Pd's d orbitals hold 9.31 electrons, and dxy + dx²−y² − (dxz + dyz)/2 − dz² is −0.05, with z along the axis of Vzz. These counts move charge from anions to cations, so they compare only between sites with like neighbours, and to about 0.03 electron. A positive imbalance makes Vzz more positive, but uneven p orbitals, which aren't counted, often outweigh it.", "At Sn, a coarser mesh of k-points may change the gradient by up to a quarter, or by 0.04 × 10²¹ V/m² where it is small.", "Where the asymmetry is near 1, Vzz's sign and axis say little."]}, "run_times": {"this_property": ["Our DFT code, r²SCAN single point with electric field gradients (17 atoms, 8×8×8 k-mesh): 8 s on 16 vCPUs (AMD EPYC).", "Our DFT code, r²SCAN single point with electric field gradients (17 atoms, 6×6×6 k-mesh): 32 s on 4 vCPUs (Intel Xeon).", "Our DFT code, r²SCAN single point (17 atoms, 6×6×6 k-mesh): 40 s on 4 vCPUs (Intel Xeon).", "Together these used 6.9 vCPU-minutes."]}}